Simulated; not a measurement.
{"formula": "Na2Li3CuO4", "space_group": "C2/m", "property": "orbital make-up of the electronic states", "method": {"name": "r²SCAN, with Löwdin's projections of the states", "program": "our DFT code", "known_error": "In our tests on 61 crystals, our DFT code and VASP agreed within 0.05 eV on a centre and 1 point on a share nine times in ten, but another choice of orbitals often changes a share by 10 to 60% of itself, and typically moves a centre by 0.1 eV, or by 0.3 for an early metal's d and 0.7 for a metal's p."}, "notes": ["Our DFT code projects the states on free atoms' orbitals, made orthogonal by Löwdin's method, and our own script averages over energy, so counts and shares are approximate.", "A shell's centre is the mean energy of the middle 80% of its filled states, over all its element's atoms, and its marks are the means around their 10% and 90% points. Its count includes its share of the bonds, so a formally empty shell has one too.", "What a shell has below the lowest energy that is counted, as in the 2s bands of N, O and F, is left out, so its count can be short.", "Energies are from the valence-band top, and states are counted down to −12 eV. A shell may have gaps between its marks, so its centre is a mean and needn't be a level. Weight in a distant band can pull a mark far out, and the centre too.", "The shares of the highest filled and the lowest empty state are means over any states that are degenerate with them. Those within 0.3 eV can differ, since a flatter band nearby can outweigh that state.", "The rest of the states lies in shells that aren't named, such as most elements' outer s, or in no orbital, as between the atoms. Most metals' empty p shells aren't projected on, so their neighbours' counts and shares take in part of that weight.", "The remaining notes are on the crystal's structure and ground state.", "In our tests on oxides and fluorides of Cu or Ag that is beyond divalent, the gap in r²SCAN was typically 45 to 65% narrower than HSE06's, which may itself be too wide."], "values": {"filled_shells": {"Cu 3d": {"electrons_per_atom": 9.0, "centre_eV": -3.05, "lower_mark_eV": -4.5, "upper_mark_eV": -0.8}, "O 2p": {"electrons_per_atom": 5.3, "centre_eV": -1.82, "lower_mark_eV": -4.1, "upper_mark_eV": -0.4}}, "shares_within_0.3_eV_of_the_valence_band_top_percent": {"O 2p": 95, "Cu 3d": 3, "the rest": 2}, "shares_within_0.3_eV_of_the_conduction_band_bottom_percent": {"O 2p": 53, "Cu 3d": 37, "the rest": 10}, "shares_of_the_highest_filled_state_percent": {"O 2p": 96, "Cu 3d": 2, "the rest": 2}, "shares_of_the_lowest_empty_state_percent": {"O 2p": 50, "Cu 3d": 38, "the rest": 12}}, "structure": {"cell": {"a": 4.805, "b": 9.488, "c": 5.108, "beta": 110.53}, "sites": [["Na", "4g", 0, 0.3146, 0], ["Li", "2a", 0, 0, 0], ["Li", "4h", 0, 0.2135, 0.5], ["Cu", "2d", 0, 0.5, 0.5], ["O", "8j", 0.2429, 0.1361, 0.2884]], "relaxed_in": "r²SCAN", "starting_structure": "a calculated one, made by putting other elements into a structure from the Materials Project or the Crystallography Open Database and relaxing it with the learned potential PET-OMat"}, "ground_state": {"method": "r²SCAN", "program": "our DFT code", "energy_above_hull_meV_per_atom": 43, "magnetic_order": "none"}, "run_times": {"this_property": ["Our DFT code, r²SCAN single point with density of states (10 atoms, 6×6×6 k-mesh, 2,352-point k-mesh for the density of states): 27 s on 16 vCPUs (Intel Xeon)."]}}